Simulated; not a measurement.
{"formula": "PbVO3Cl", "space_group": "Pnma", "property": "infrared spectrum", "method": {"name": "r²SCAN+rVV10, from the harmonic vibrations at Γ and the Born charges, with the response to a field in r²SCAN", "program": "dft", "known_error": "In our tests of r²SCAN on 200 measured infrared and Raman lines of 41 crystals, half of the frequencies were within 1.6% and nine in ten within 7%, soft ones worst, but no intensity was compared with a measurement."}, "notes": ["By symmetry, the optical modes are 11Ag + 7B1g + 11B2g + 7B3g, seen in Raman spectra alone; 10B1u + 6B2u + 10B3u, seen in infrared spectra alone; and 7Au, seen in neither.", "Only a few kinds of bond are examined in naming a mode's motion, so it may also stretch others.", "The lines are at their harmonic, transverse frequencies. Stability away from Γ wasn't calculated. Intensities are areas, averaged over directions and for a mole of the formula as it's written. A relative one has the largest as 100, and is null where symmetry forbids the line. Brackets give the direction of the field that is absorbed. Only the main shares of the kinetic energy are given.", "The values leave out spin–orbit coupling.", "The remaining notes are on the crystal's structure and ground state.", "In our tests on thirteen oxides of pentavalent V, the gap in r²SCAN was from 13% narrower than the measured one to 30% wider, and more often wider."], "caution": "Some of these results are doubtful; see the notes after them.", "values": {"infrared_active_lines": 26, "strongest_line_cm-1": 313, "its_intensity_km_per_mol": 2039, "total_intensity_km_per_mol": 5483, "highest_polar_longitudinal_frequency_cm-1": 1012, "lines": [{"frequency_cm-1": 19, "symmetry": "Au", "relative_intensity": null, "raman_active": false, "kinetic_energy": "Pb 71%"}, {"frequency_cm-1": 39, "symmetry": "B3g", "relative_intensity": null, "raman_active": true, "kinetic_energy": "Pb 99%"}, {"frequency_cm-1": 40, "symmetry": "B1g", "relative_intensity": null, "raman_active": true, "kinetic_energy": "Pb 98%"}, {"frequency_cm-1": 41, "symmetry": "B3u (∥ a)", "relative_intensity": 0, "raman_active": false, "kinetic_energy": "Pb 73%"}, {"frequency_cm-1": 52, "symmetry": "Ag", "relative_intensity": null, "raman_active": true, "kinetic_energy": "Pb 99%"}, {"frequency_cm-1": 55, "symmetry": "B1u (∥ c)", "relative_intensity": 0, "raman_active": false, "kinetic_energy": "Pb 91%"}, {"frequency_cm-1": 64, "symmetry": "B2u (∥ b)", "relative_intensity": 6, "raman_active": false, "kinetic_energy": "Pb 38%, V 28%, O 27%"}, {"frequency_cm-1": 66, "symmetry": "Ag", "relative_intensity": null, "raman_active": true, "kinetic_energy": "Pb 97%"}, {"frequency_cm-1": 67, "symmetry": "B2g", "relative_intensity": null, "raman_active": true, "kinetic_energy": "Pb 95%"}, {"frequency_cm-1": 80, "symmetry": "B1u (∥ c)", "relative_intensity": 7, "raman_active": false, "kinetic_energy": "Pb 31%, O 30%, V 28%"}, {"frequency_cm-1": 82, "symmetry": "Au", "relative_intensity": null, "raman_active": false, "kinetic_energy": "V 35%, O 30%, Pb 28%"}, {"frequency_cm-1": 87, "symmetry": "B3u (∥ a)", "relative_intensity": 4, "raman_active": false, "kinetic_energy": "O 34%, V 31%, Pb 31%"}, {"frequency_cm-1": 99, "symmetry": "B2g", "relative_intensity": null, "raman_active": true, "kinetic_energy": "Pb 98%"}, {"frequency_cm-1": 112, "symmetry": "B3u (∥ a)", "relative_intensity": 3, "raman_active": false, "kinetic_energy": "Cl 34%, Pb 31%, O 21%"}, {"frequency_cm-1": 113, "symmetry": "B1u (∥ c)", "relative_intensity": 3, "raman_active": false, "kinetic_energy": "O 39%, V 35%, Cl 16%"}, {"frequency_cm-1": 125, "symmetry": "B2g", "relative_intensity": null, "raman_active": true, "kinetic_energy": "O 44%, Cl 38%, V 15%"}, {"frequency_cm-1": 126, "symmetry": "Ag", "relative_intensity": null, "raman_active": true, "kinetic_energy": "Cl 51%, O 31%, V 17%"}, {"frequency_cm-1": 133, "symmetry": "Ag", "relative_intensity": null, "raman_active": true, "kinetic_energy": "O 59%, Cl 39%"}, {"frequency_cm-1": 139, "symmetry": "B3u (∥ a)", "relative_intensity": 0, "raman_active": false, "kinetic_energy": "Cl 60%, V 21%, O 18%"}, {"frequency_cm-1": 148, "symmetry": "B2g", "relative_intensity": null, "raman_active": true, "kinetic_energy": "Cl 54%, V 29%, O 16%"}, {"frequency_cm-1": 148, "symmetry": "B1u (∥ c)", "relative_intensity": 0, "raman_active": false, "kinetic_energy": "Cl 72%, V 16%"}, {"frequency_cm-1": 149, "symmetry": "Au", "relative_intensity": null, "raman_active": false, "kinetic_energy": "O 50%, Cl 40%"}, {"frequency_cm-1": 150, "symmetry": "B2u (∥ b)", "relative_intensity": 2, "raman_active": false, "kinetic_energy": "O 54%, Cl 36%"}, {"frequency_cm-1": 156, "symmetry": "B3g", "relative_intensity": null, "raman_active": true, "kinetic_energy": "O 97%"}, {"frequency_cm-1": 159, "symmetry": "Ag", "relative_intensity": null, "raman_active": true, "kinetic_energy": "V 52%, O 27%, Cl 19%"}, {"frequency_cm-1": 170, "symmetry": "B1g", "relative_intensity": null, "raman_active": true, "kinetic_energy": "O 98%"}, {"frequency_cm-1": 183, "symmetry": "B2g", "relative_intensity": null, "raman_active": true, "kinetic_energy": "O 43%, V 36%, Cl 19%"}, {"frequency_cm-1": 184, "symmetry": "B3u (∥ a)", "relative_intensity": 2, "raman_active": false, "kinetic_energy": "Cl 84%"}, {"frequency_cm-1": 185, "symmetry": "Au", "relative_intensity": null, "raman_active": false, "kinetic_energy": "O 54%, Cl 43%"}, {"frequency_cm-1": 186, "symmetry": "B1g", "relative_intensity": null, "raman_active": true, "kinetic_energy": "Cl 77%, O 21%"}, {"frequency_cm-1": 187, "symmetry": "B3g", "relative_intensity": null, "raman_active": true, "kinetic_energy": "Cl 74%, O 25%"}, {"frequency_cm-1": 187, "symmetry": "Ag", "relative_intensity": null, "raman_active": true, "kinetic_energy": "Cl 88%"}, {"frequency_cm-1": 190, "symmetry": "B2u (∥ b)", "relative_intensity": 4, "raman_active": false, "kinetic_energy": "O 51%, Cl 46%"}, {"frequency_cm-1": 195, "symmetry": "B1u (∥ c)", "relative_intensity": 0, "raman_active": false, "kinetic_energy": "Cl 82%"}, {"frequency_cm-1": 196, "symmetry": "B2g", "relative_intensity": null, "raman_active": true, "kinetic_energy": "Cl 86%"}, {"frequency_cm-1": 254, "symmetry": "B1g", "relative_intensity": null, "raman_active": true, "kinetic_energy": "O 72%, Cl 21%"}, {"frequency_cm-1": 258, "symmetry": "B3g", "relative_intensity": null, "raman_active": true, "kinetic_energy": "O 71%, Cl 22%"}, {"frequency_cm-1": 269, "symmetry": "Ag", "relative_intensity": null, "raman_active": true, "kinetic_energy": "V 67%, O 32%"}, {"frequency_cm-1": 270, "symmetry": "B2g", "relative_intensity": null, "raman_active": true, "kinetic_energy": "V 67%, O 32%"}, {"frequency_cm-1": 272, "symmetry": "B1u (∥ c)", "relative_intensity": 0, "raman_active": false, "kinetic_energy": "O 92%"}, {"frequency_cm-1": 279, "symmetry": "B3u (∥ a)", "relative_intensity": 0, "raman_active": false, "kinetic_energy": "O 92%"}, {"frequency_cm-1": 312, "symmetry": "Au", "relative_intensity": null, "raman_active": false, "kinetic_energy": "O 71%, V 29%", "motion": "stretches V–O"}, {"frequency_cm-1": 313, "symmetry": "B2u (∥ b)", "relative_intensity": 100, "raman_active": false, "kinetic_energy": "O 69%, V 30%", "motion": "stretches V–O"}, {"frequency_cm-1": 344, "symmetry": "Ag", "relative_intensity": null, "raman_active": true, "kinetic_energy": "O 84%"}, {"frequency_cm-1": 358, "symmetry": "B2g", "relative_intensity": null, "raman_active": true, "kinetic_energy": "O 87%"}, {"frequency_cm-1": 358, "symmetry": "B2u (∥ b)", "relative_intensity": 0, "raman_active": false, "kinetic_energy": "O 94%"}, {"frequency_cm-1": 361, "symmetry": "Au", "relative_intensity": null, "raman_active": false, "kinetic_energy": "O 93%"}, {"frequency_cm-1": 398, "symmetry": "B1u (∥ c)", "relative_intensity": 0, "raman_active": false, "kinetic_energy": "O 84%, V 16%"}, {"frequency_cm-1": 405, "symmetry": "B3g", "relative_intensity": null, "raman_active": true, "kinetic_energy": "O 65%, V 34%"}, {"frequency_cm-1": 405, "symmetry": "B1g", "relative_intensity": null, "raman_active": true, "kinetic_energy": "O 66%, V 34%"}, {"frequency_cm-1": 412, "symmetry": "B3u (∥ a)", "relative_intensity": 1, "raman_active": false, "kinetic_energy": "O 83%, V 16%"}, {"frequency_cm-1": 483, "symmetry": "B3g", "relative_intensity": null, "raman_active": true, "kinetic_energy": "O 68%, V 32%"}, {"frequency_cm-1": 483, "symmetry": "B1g", "relative_intensity": null, "raman_active": true, "kinetic_energy": "O 67%, V 33%"}, {"frequency_cm-1": 500, "symmetry": "Au", "relative_intensity": null, "raman_active": false, "kinetic_energy": "O 91%", "motion": "stretches V–O"}, {"frequency_cm-1": 506, "symmetry": "B2u (∥ b)", "relative_intensity": 42, "raman_active": false, "kinetic_energy": "O 91%", "motion": "stretches V–O"}, {"frequency_cm-1": 541, "symmetry": "Ag", "relative_intensity": null, "raman_active": true, "kinetic_energy": "O 96%", "motion": "stretches V–O"}, {"frequency_cm-1": 543, "symmetry": "B2g", "relative_intensity": null, "raman_active": true, "kinetic_energy": "O 96%", "motion": "stretches V–O"}, {"frequency_cm-1": 598, "symmetry": "B3u (∥ a)", "relative_intensity": 14, "raman_active": false, "kinetic_energy": "O 58%, V 41%", "motion": "stretches V–O"}, {"frequency_cm-1": 618, "symmetry": "B1u (∥ c)", "relative_intensity": 28, "raman_active": false, "kinetic_energy": "O 61%, V 38%", "motion": "stretches V–O"}, {"frequency_cm-1": 677, "symmetry": "B1g", "relative_intensity": null, "raman_active": true, "kinetic_energy": "O 74%, V 25%", "motion": "stretches V–O"}, {"frequency_cm-1": 683, "symmetry": "B3g", "relative_intensity": null, "raman_active": true, "kinetic_energy": "O 74%, V 26%", "motion": "stretches V–O"}, {"frequency_cm-1": 700, "symmetry": "Ag", "relative_intensity": null, "raman_active": true, "kinetic_energy": "O 95%", "motion": "stretches V–O"}, {"frequency_cm-1": 703, "symmetry": "B2g", "relative_intensity": null, "raman_active": true, "kinetic_energy": "O 95%", "motion": "stretches V–O"}, {"frequency_cm-1": 753, "symmetry": "B3u (∥ a)", "relative_intensity": 9, "raman_active": false, "kinetic_energy": "O 92%", "motion": "stretches V–O"}, {"frequency_cm-1": 765, "symmetry": "B1u (∥ c)", "relative_intensity": 1, "raman_active": false, "kinetic_energy": "O 91%", "motion": "stretches V–O"}, {"frequency_cm-1": 967, "symmetry": "B3u (∥ a)", "relative_intensity": 17, "raman_active": false, "kinetic_energy": "O 73%, V 27%", "motion": "stretches V–O"}, {"frequency_cm-1": 983, "symmetry": "B1u (∥ c)", "relative_intensity": 22, "raman_active": false, "kinetic_energy": "O 72%, V 28%", "motion": "stretches V–O"}, {"frequency_cm-1": 988, "symmetry": "Ag", "relative_intensity": null, "raman_active": true, "kinetic_energy": "O 74%, V 26%", "motion": "stretches V–O"}, {"frequency_cm-1": 994, "symmetry": "B2g", "relative_intensity": null, "raman_active": true, "kinetic_energy": "O 74%, V 26%", "motion": "stretches V–O"}]}, "structure": {"cell": {"a": 10.026, "b": 5.247, "c": 7.093}, "sites": [["Pb", "4c", 0.1743, 0.25, 0.1051], ["V", "4c", 0.0287, 0.25, 0.5684], ["O", "4c", 0.1404, 0.25, 0.7313], ["O", "8d", 0.0894, 0.0061, 0.3875], ["Cl", "4c", 0.3951, 0.25, 0.4461]], "relaxed_in": "r²SCAN+rVV10", "starting_structure": "a measured one from the Crystallography Open Database"}, "ground_state": {"method": "r²SCAN+rVV10", "program": "dft", "energy_above_hull_meV_per_atom": 0, "magnetic_order": "none"}, "notes_on_the_results": {"notes": ["The Born charges, as means over directions and each element's atoms, are 3.69 for Pb, 4.61 for V, −2.21 for O and −1.66 for Cl. A line's dipole needn't follow from the mean Born charges, since their principal values run from 3.36 to 6.93 for V, from −4.16 to −0.77 for O and from −2.02 to −1.15 for Cl.", "The lowest vibration at Γ, at 19 cm⁻¹, is too near zero to tell whether the crystal would distort."]}, "run_times": {"this_property": ["r²SCAN+rVV10 finite-difference Γ-point phonons with their ground state (24 atoms, 54 k-points): 3.2 min on 16 vCPUs (AMD EPYC).", "r²SCAN DFPT permittivity and Born charges with their ground state (24 atoms, 54 k-points, further k-points of its own for the field's response): 14 s on 16 vCPUs (AMD EPYC).", "Together these used 56 vCPU-minutes."]}}